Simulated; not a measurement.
{"formula": "CsBi2CuS4", "space_group": "Cmc2_1", "property": "spontaneous polarisation and its reversal", "method": {"name": "r²SCAN+rVV10, by the Berry phase along a path from a relaxed non-polar structure, at 0 K", "program": "The DFT code, with our own scripts for that structure, the path, the branch and the barrier", "known_error": "In our tests on 22 ferroelectric phases, the polarisation at 0 K was typically 28% from the one measured at finite temperature and usually too high, by half or more in all five with barriers under 5 meV per atom. At worst it was 6.6 times the measured one in SrBi₂Ta₂O₉ and 3.5 times in Sn₂P₂S₆, or 1.9 and 2.3 times other published values, which we took up only after seeing those misses. No measurement tests the barrier or the field."}, "notes": ["The polarisation is the change from the reference, a non-polar structure halfway to the reversed crystal, on the one branch that the Berry phase follows over 5 points of a path from there to the crystal, which are interpolated and not relaxed. It is the charge that this route carries, and one that moves other atoms, or turns whole molecules, can give another size or the opposite sign.", "The reference was relaxed with its symmetry held, and is given with its own axes, origin and order of sites.", "The shifts of the crystal's sites run from the reference to the crystal, and are measured from the mean of the S atoms.", "Of five far references that were found, DFT was given only the two that a learned potential, PET-OMat, chose after relaxing each itself. No value here is the potential's.", "References were sought only in the crystal's primitive cell. An antipolar order that needs a larger cell wasn't tried, and could lie far lower, even below the crystal.", "Where a cation has a lone pair, as Pb, Bi and Sn can, r²SCAN can greatly overstate the polar distortion, as it did in PbTiO₃ and Sn₂P₂S₆.", "Spin–orbit coupling, which the path leaves out, may narrow the gap along it, and if it closes the gap the polarisation doesn't hold.", "The remaining notes are on the crystal's structure and ground state.", "The ground state's two gaps alone don't show whether spin–orbit coupling has inverted the bands.", "r²SCAN+rVV10 puts Cu's and Ag's filled d levels too high, so such a compound's gap is typically 0.6 to 1.1 eV too narrow, and can close.", "With spin–orbit coupling a gap in r²SCAN+rVV10 is usually too narrow, unless the bands are inverted, so it needn't be nearer the real one than the gap without."], "caution": "Some of these results are doubtful; see the notes after them.", "values": {"spontaneous_polarisation_μC_per_cm2": 12.7, "switching_barrier_upper_bound_meV_per_atom": 0.2, "polar_well_depth_upper_bound_meV_per_atom": 0.2, "ideal_switching_field_upper_bound_MV_per_cm": null, "its_components_along_the_axes_μC_per_cm2": {"c": 12.7}, "quanta_between_branches_μC_per_cm2": {"c": 55.8}, "shifts_along_the_polarisation_Å": {"Cs": 0.01, "Bi1": 0.08, "Bi2": 0.06, "Cu": 0.1, "S1": 0.12, "S2": -0.02, "S3": -0.01, "S4": -0.09}, "reference_band_gap_eV": 0.61, "reference_energy_above_the_crystal_meV_per_atom": 0.2, "reference_structure": {"space_group": "Cmcm", "cell": {"a": 4.057, "b": 14.128, "c": 14.338}, "sites": [["Cs", "4c", 0, 0.1025, 0.25], ["Bi", "8f", 0, 0.3653, 0.0568], ["Cu", "4c", 0, 0.8372, 0.25], ["S", "4a", 0, 0, 0], ["S", "4c", 0, 0.4088, 0.25], ["S", "8f", 0, 0.258, 0.6085]]}}, "structure": {"cell": {"a": 4.054, "b": 14.155, "c": 14.423}, "sites": [["Cs", "4a", 0, 0.1038, 0], ["Bi", "4a", 0, 0.3591, 0.1984], ["Bi", "4a", 0, 0.3718, 0.8102], ["Cu", "4a", 0, 0.1603, 0.5063], ["S", "4a", 0, 0.0033, 0.7575], ["S", "4a", 0, 0.2568, 0.6395], ["S", "4a", 0, 0.258, 0.3571], ["S", "4a", 0, 0.4099, 0.9932]], "relaxed_in": "r²SCAN+rVV10", "starting_structure": "a measured one from the Crystallography Open Database"}, "ground_state": {"method": "r²SCAN+rVV10", "program": "dft", "energy_above_hull_meV_per_atom": 3, "magnetic_order": "none"}, "notes_on_the_results": {"notes": ["The energy hardly changes along the path, so the calculation can't tell whether the crystal is polar at all.", "No switching field is given, since the path doesn't rise clearly above the crystal.", "The path has a gap at every point that was calculated.", "The search went on to far references, which take a large shear, or a shift of over 1.2 Å for some atom or 0.56 Å as a root mean square. Their paths' values are printed only for comparison, since a real crystal may well not switch by so long a route.", "A far one, in space group P2_1/c, lies 121 meV per atom above the crystal. Its unrelaxed path's barrier is 206 meV per atom, and it carries 43.2 μC/cm².", "A far one, in space group P-1, lies 107 meV per atom above the crystal. It gives no firm polarisation, since on the way to it the gap closes, or falls under 0.15 eV, in r²SCAN+rVV10 (whose gaps are usually too narrow). Followed across the little gap that is left, its path gives a polarisation of 12.7 μC/cm² along +c and a barrier of at most 261 meV per atom, which are too unsure to be given as values."]}, "run_times": {"this_property": ["r²SCAN+rVV10 relaxation, 6 runs (16 atoms): from 9 s (42 k-points, 2 steps) to 39 s (56 k-points, 13 steps) on 16 vCPUs (AMD EPYC), summing to 2.0 min.", "r²SCAN+rVV10 single point, 2 runs (16 atoms, 96 k-points): 12 to 13 s each on 16 vCPUs (AMD EPYC).", "r²SCAN+rVV10 single point with band energies, 9 runs (16 atoms): from 8 s (80 k-points, bands at 7 k-points) to 21 s (56 k-points, bands at 160 k-points) on 16 vCPUs (AMD EPYC), summing to 1.9 min.", "r²SCAN+rVV10 single point with Berry-phase polarisation, 34 runs (16 atoms, 98 k-points): 12 to 25 s each on 16 vCPUs (AMD EPYC), summing to 11 min.", "The learned potential PET-OMat, screening of polarisation-switching paths (16 atoms, 5 paths): 29 s on 4 vCPUs (AMD EPYC).", "Together these used 4.2 vCPU-hours."]}}